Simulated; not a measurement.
{"formula": "CaMg14Ti", "space_group": "P-6m2", "property": "Bader charges", "method": {"name": "r²SCAN, with Bader's analysis of the density", "program": "our DFT code", "known_error": "In our tests on over 100 crystals, our DFT code's and VASP's mean charges of an element differed by 0.01 e in the median, and by about 0.3 e at most, in perchlorates, where our DFT code's match a calculation with all the electrons."}, "notes": ["Sites are numbered by element in the order of the structure's list, and are given only where an element's atoms differ by 0.05 e or more.", "A range is over the atoms of one site, which the magnetic order or its distortion makes unlike.", "A Bader charge is not an oxidation state: in a salt it's usually smaller, and in an alloy it also counts how the atoms share the space.", "Our own script averages the atoms' charges, and gives any maximum of the density on a bond between two like atoms of a non-metal or metalloid to those atoms.", "Electrons between the atoms, as in an electride, count as an atom's unless the density has a maximum there.", "The remaining notes are on the crystal's structure and ground state.", "r²SCAN can give a metal moments that are too large, or that the real one lacks, and can choose the wrong order."], "caution": "Some of these results are doubtful; see the notes after them.", "structure": {"cell": {"a": 6.481, "c": 10.258}, "sites": [["Ca", "1a", 0, 0, 0], ["Mg", "2h", "1/3", "2/3", 0.2441], ["Mg", "3j", 0.5047, 0.4953, 0], ["Mg", "3k", 0.4994, 0.5006, 0.5], ["Mg", "6n", 0.8341, 0.1659, 0.2618], ["Ti", "1b", 0, 0, 0.5]], "relaxed_in": "r²SCAN", "starting_structure": "a calculated one from the Alexandria database"}, "values": {"mean_charges_e": {"Ca": 1.14, "Mg": 0.24, "Ti": null}, "charges_of_unlike_sites_e": {"Mg1": 0.33, "Mg2": {"from": -0.63, "to": -0.56}, "Mg3": 0.64, "Mg4": 0.44}, "mean_basin_volumes_Å3": {"Ca": 16.1, "Mg": 20.6, "Ti": 58.9}, "electrons_outside_the_atoms_per_formula_unit": null}, "ground_state": {"method": "r²SCAN", "program": "our DFT code", "energy_above_hull_meV_per_atom": 82, "magnetic_order": "antiferromagnetic"}, "notes_on_the_results": {"notes": ["The density has maxima away from the nuclei, whose 0.97 electrons per formula unit belong to no atom.", "Some are so faint that a small change of the density could remove them. Ti has −3.58 e with them and about −3.82 without, so its charge is not settled.", "The basins leave out 3% of the cell, where the density is under 0.001 electrons per bohr³ or belongs to no atom.", "The remaining notes are on the crystal's structure and ground state.", "Learned potentials relaxed some other structures of this formula and put them higher, and DFT didn't calculate them, so one may still be lower.", "A non-collinear magnetic order, of which none was calculated, is likely to be lower.", "In its magnetic order, a distortion strains the crystal by up to 0.6% and shifts atoms by up to 0.04 Å, which is averaged out in the structure that is given."]}, "run_times": {"this_property": ["Our DFT code, r²SCAN single point with Bader charges (32 atoms, 288 k-points, spin-polarised): 8.0 min on 16 vCPUs (Intel Xeon)."]}}